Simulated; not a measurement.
{"formula": "Hf3Al", "space_group": "P6_3/mmc", "property": "electric field gradients and quadrupole couplings", "method": {"name": "r²SCAN", "program": "dft", "known_error": "In our tests on 74 crystals, 83 quadrupole couplings of various elements lay typically 10% from the measured ones, and within 25% four times in five, though small ones can be far off."}, "notes": ["The gradients are for atoms at rest. Vzz is the tensor's principal value of largest size. A coupling is the size of eQVzz/h, for the isotope's tabulated quadrupole moment Q (Stone, IAEA, INDC(NDS)-0833, 2021).", "Spin–orbit coupling is left out, which can move the gradients at and beside Hf. In our tests it moved some heavy elements' by next to nothing, and Bi's in Bi₂Se₃ by over half."], "caution": "Some of these results are doubtful; see the notes after them.", "values": {"sites": {"Hf": {"Vzz_1e21_V_per_m2": -7.58, "asymmetry": 0.46, "isotope": "177Hf", "quadrupole_coupling_size_MHz": 617, "highest_NQR_line_MHz": 129}, "Al": {"Vzz_1e21_V_per_m2": 0.07, "asymmetry": 0.0, "Vzz_axis": "along c", "isotope": "27Al", "quadrupole_coupling_size_MHz": 0.254, "highest_NQR_line_MHz": 0.076}}}, "structure": {"cell": {"a": 6.137, "c": 4.971}, "sites": [["Hf", "6h", 0.8295, 0.659, 0.25], ["Al", "2c", "1/3", "2/3", 0.25]], "relaxed_in": "r²SCAN", "starting_structure": "a calculated one from the Materials Project"}, "ground_state": {"method": "r²SCAN", "program": "dft", "energy_above_hull_meV_per_atom": 18, "magnetic_order": "none"}, "notes_on_the_results": {"notes": ["By Löwdin's projections, Al's p orbital along the axis of Vzz holds 0.84 electrons, and the two across it 0.83 each on average. These counts move charge from anions to cations, so they compare only between sites with like neighbours, and to about 0.03 electron. In our tests an imbalance of under 0.2 electron followed the gradient poorly.", "At Hf, a coarser mesh of k-points may change the gradient by up to a quarter, or by 0.04 × 10²¹ V/m² where it is small."]}, "run_times": {"this_property": ["r²SCAN single point with electric field gradients (8 atoms, 3,332 k-points): 11 s on 16 vCPUs (AMD EPYC).", "r²SCAN single point with electric field gradients (8 atoms, 1,573 k-points): 32 s on 4 vCPUs (Intel Xeon).", "r²SCAN single point (8 atoms, 640 k-points): 25 s on 4 vCPUs (Intel Xeon).", "Together these used 6.7 vCPU-minutes."]}}